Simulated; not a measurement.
{"formula": "GeSb2Te4", "space_group": "R3m", "property": "point defect", "of": {"defect": "Pm on Sb's site", "site": ["Sb", "3a", 0, 0, 0.4816]}, "method": {"name": "HSE06 supercell at one k-point, with the atoms held where r²SCAN+rVV10 left them after a search in PBEsol, and corrected for its size, with the 4f electrons of Pm held in the core, as many as Pm³⁺ has", "program": "VASP 6.6.1, with our DFT code for the band gap and the permittivities, and pydefect 0.10.1 for the correction", "known_error": "This sort of defect wasn't checked systematically, but donors' levels deeper than 0.1 eV were 0.3 eV from measured ones on average, and anion vacancies' 0.5 eV; any level at which the 4f shell of Pm gains or loses an electron is missing, and so is any charge that needs one."}, "notes": ["Charges from +2 to −2 were calculated, in a supercell of 49 atoms whose images lie 11.2 Å apart. There, at one mean-value k-point, away from Γ, VASP relaxed 16 defect structures with PBEsol, and then, with r²SCAN+rVV10, the best at each charge that the defect held. A relaxation stops, often at its first step in the second functional, once it is predicted to gain under 4 meV more in the first or 8 meV in the second, and that gain is counted. One that runs out of steps may have up to 50 meV left. The size correction (after Kumagai and Oba) uses a static permittivity of 23 to 141 by axis, from our DFT code's perturbation theory with r²SCAN. That functional gives this crystal a direct gap of only 0.33 eV, so the permittivity is a rough one, from a coarse k-mesh that avoids the points of high symmetry. Of two sites it is on the one that is lowest at a charge of 0, by 0.08 eV in PBEsol. Its other charges were started only there, and on another site its levels may differ.", "The 4f electrons of Pm are held in the core, so any band edge, level or trapping that they would bring is left out.", "An electron that might trap itself beside it wasn't sought. Only the nearest neighbours are listed, so longer bonds may be left out.", "The remaining notes are on the crystal's structure and ground state.", "Without spin–orbit coupling, a narrow gap in r²SCAN+rVV10 of a compound of Sb, Te, Hg or Tl can be too wide as well as too narrow.", "With spin–orbit coupling a gap in r²SCAN+rVV10 is usually too narrow, so it needn't be nearer the real one than the gap without."], "caution": "The crystal's structure or ground state is in some doubt; see the notes after the results.", "structure": {"cell": {"a": 4.223, "c": 42.779}, "sites": [["Ge", "3a", 0, 0, 0], ["Sb", "3a", 0, 0, 0.2422], ["Sb", "3a", 0, 0, 0.4816], ["Te", "3a", 0, 0, 0.1081], ["Te", "3a", 0, 0, 0.3663], ["Te", "3a", 0, 0, 0.6164], ["Te", "3a", 0, 0, 0.8624]], "relaxed_in": "r²SCAN+rVV10", "starting_structure": "a calculated one from the Materials Project"}, "values": {"host_band_gap_eV": 0.4, "stable_charges": [0], "transition_levels": []}, "ground_state": {"method": "r²SCAN+rVV10", "program": "our DFT code", "energy_above_hull_meV_per_atom": 17, "magnetic_order": "none"}, "notes_on_the_results": {"notes": ["VASP then ran HSE06 on one of the defect's structures and on the perfect cell, with the atoms held. Those are the states that were stable in r²SCAN or might become so, and the hybrid hasn't tested any other charge. The valence-band top is the perfect cell's highest level, moved by r²SCAN's step from its k-point to the true top, and the gap of 0.4 eV is HSE06's by our DFT code. Spin–orbit coupling is left out, and may narrow that gap by up to a few tenths of an eV.", "The defect is neutral at every Fermi level, with no level found in the gap. No positive state was found to be stable in the gap. No negative state was found to be stable in the gap.", "Counting from the valence-band top, the study from r²SCAN+rVV10's energies, in the same gap, has no level in the gap.", "At a charge of 0, it has 6 Te at 3.11 to 3.15 Å, where Sb had 6 Te at 2.98 to 3.17 Å.", "The remaining notes are on the crystal's structure and ground state.", "The crystal's relaxation moved far from the starting structure.", "Another structure of this formula, one from Alexandria in space group R-3m, lies 9 meV per atom below the crystal."]}, "run_times": {"this_property": ["Our DFT code, r²SCAN single point, 2 runs (7 atoms): 5 s (49 k-points) and 11 s (196 k-points) on 4 vCPUs (AMD EPYC).", "Our DFT code, r²SCAN single point with band energies, 7 runs (7 atoms): from 9 s (100 k-points, bands at 4 k-points) to 18 s (121 k-points, bands at 88 k-points) on 4 vCPUs (AMD EPYC), summing to 84 s.", "Our DFT code, HSE06 single point with band energies, 2 runs (7 atoms, 100 k-points): 30 min (bands at 3 k-points) and 34 min (bands at 5 k-points) on 16 vCPUs (AMD EPYC).", "Our DFT code, r²SCAN DFPT permittivity and Born charges with their ground state (7 atoms, 49 k-points): 7.0 min on 4 vCPUs (AMD EPYC).", "Our DFT code, r²SCAN DFPT Γ-point phonons with their ground state (7 atoms, 49 k-points): 7.3 min on 16 vCPUs (AMD EPYC).", "pydefect, finite-size charge corrections, 12 runs: 2 to 3 s each on 4 vCPUs (AMD EPYC), summing to 32 s.", "Its runs, timed or not, include those on the perfect crystal, and the semilocal search for the defect's structures."]}}